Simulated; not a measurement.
{"formula": "Sb4As2Se3", "space_group": "C2/m", "property": "lattice thermal conductivity", "of": {"temperature_K": 300}, "method": {"name": "harmonic phonons by finite displacements in r²SCAN+rVV10", "program": "Our DFT code for the forces and phonopy 4.13 for the interpolation, with our own scripts for the force constants and sums", "known_error": "In our tests of r²SCAN, 11 of 136 crystals with a measured structure had an imaginary mode, and in 7 crystals whose lowest mode was at 20i to 73i cm⁻¹, VASP's lay within 9 cm⁻¹ of it."}, "notes": ["The electrons are smeared by 0.15 eV, which weakens any anomaly that comes from the Fermi surface.", "In a metal an imaginary mode can depend on the functional: in our test on a compound without moments, one of about 70i cm⁻¹ in r²SCAN was a real 75 in PBEsol.", "The k-points can move a metal's low modes far: in our tests a denser mesh raised one by half in one metal, and made a large imaginary one real in another.", "The values leave out spin–orbit coupling."], "caution": "Some of these results are doubtful; see the notes after them.", "structure": {"cell": {"a": 14.017, "b": 3.977, "c": 10.52, "beta": 121.88}, "sites": [["Sb", "4i", 0.184, 0, 0.32], ["Sb", "4i", 0.3969, 0, 0.1053], ["As", "4i", 0.4042, 0, 0.5988], ["Se", "2a", 0, 0, 0], ["Se", "4i", 0.1896, 0, 0.8053]], "relaxed_in": "r²SCAN+rVV10", "starting_structure": "a calculated one from the Alexandria database"}, "values": {"conductivity_W_per_m_K": null}, "ground_state": {"method": "r²SCAN+rVV10", "program": "our DFT code", "energy_above_hull_meV_per_atom": 76, "magnetic_order": "none"}, "notes_on_the_results": {"notes": ["No conductivity was calculated, since the Boltzmann equation needs every phonon to be real.", "The imaginary modes weren't calculated again with more k-points, although too few can make one where the bands are steep.", "There are imaginary modes at 2 of the 6 wavevectors that were calculated. The lowest calculated mode is 71i cm⁻¹ at Γ. It has 51% of its kinetic energy on Sb, 36% on Se and 13% on As. Se moves furthest. So the crystal, as calculated, would distort at 0 K, unless zero-point motion prevents it. Heat can make such a structure stable, which harmonic phonons can't show.", "The remaining notes are on the crystal's structure and ground state.", "The crystal's relaxation moved far from the starting structure.", "The ground state's bands, in r²SCAN+rVV10, touch or overlap only slightly, and that functional can close a real gap."]}, "run_times": {"this_property": ["Our DFT code, r²SCAN+rVV10 single point, 81 runs: from 21 s (9 atoms, 256 k-points) to 88 s (18 atoms, 128 k-points) on 16 vCPUs (AMD EPYC), summing to 62 min.", "phonopy, phonon spectrum and thermal properties from given force constants (9 atoms): 2 s on 4 vCPUs (Intel Xeon).", "phonopy, phonon density of states from given force constants (9 atoms): 2 s on 4 vCPUs (Intel Xeon).", "Together these used 17 vCPU-hours."]}}